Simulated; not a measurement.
{"formula": "Co3Ni2Ir2", "space_group": "C2/m", "property": "Bader charges", "method": {"name": "r²SCAN, with Bader's analysis of the density", "program": "our DFT code", "known_error": "In our tests on over 100 crystals, our DFT code's and VASP's mean charges of an element differed by 0.01 e in the median, and by about 0.3 e at most, in perchlorates, where our DFT code's match a calculation with all the electrons."}, "notes": ["A Bader charge is not an oxidation state: in a salt it's usually smaller, and in an alloy it also counts how the atoms share the space.", "Our own script averages the atoms' charges, and gives any maximum of the density on a bond between two like atoms of a non-metal or metalloid to those atoms.", "Electrons between the atoms, as in an electride, count as an atom's unless the density has a maximum there.", "The values leave out spin–orbit coupling.", "The remaining notes are on the crystal's structure and ground state.", "r²SCAN puts the magnetic metals Cr, Fe and Co too low in energy beside many of their compounds, so one that has been made can seem unstable, most of all where that element is among its competing phases.", "The magnetic orders were compared without spin–orbit coupling, which is strong on Ir, and can change which is lowest.", "r²SCAN can give a metal moments that are too large, or that the real one lacks, and can choose the wrong order."], "values": {"mean_charges_e": {"Co": 0.34, "Ni": 0.13, "Ir": -0.64}, "mean_basin_volumes_Å3": {"Co": 10.1, "Ni": 10.2, "Ir": 16.5}}, "structure": {"cell": {"a": 8.008, "b": 3.645, "c": 5.83, "beta": 99.75}, "sites": [["Co", "2a", 0, 0, 0], ["Co", "4i", 0.2896, 0, 0.85], ["Ni", "4i", 0.1443, 0, 0.4322], ["Ir", "4i", 0.4231, 0, 0.278]], "relaxed_in": "r²SCAN", "starting_structure": "a calculated one from the Alexandria database"}, "ground_state": {"method": "r²SCAN", "program": "our DFT code", "energy_above_hull_meV_per_atom": 37, "magnetic_order": "ferromagnetic"}, "run_times": {"this_property": ["Our DFT code, r²SCAN single point with Bader charges (7 atoms, 1,176 k-points, spin-polarised): 49 s on 16 vCPUs (AMD EPYC)."]}}